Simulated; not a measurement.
{"formula": "BaIn2O4", "space_group": "P2_1/c", "property": "the band gap in LAK, TASK, mTASK or HLE17, semilocal stand-ins for a hybrid", "method": {"name": "a meta-GGA made for gaps, starting from the crystal as relaxed in r²SCAN", "program": "VASP 6.6.1", "settings": {"functional": "mTASK"}, "run_in": "mTASK", "in_general": "Each meta-GGA is self-consistent on the ground state's structure and magnetic order, without spin–orbit coupling. Against measured gaps, our mean signed errors for s–p semiconductors and for insulators over 4.5 eV were: TASK +0.1 and −0.5 eV, mTASK +0.4 and +0.5, LAK −0.2 and −2.4, HLE17 −0.3 and −1.7, and r²SCAN −0.6 and −2.5. All were low for oxides with empty d shells, and TASK averaged −0.7 in oxides and fluorides. VASP gives the levels, and our own scripts find the band edges. Any check in GPAW calls Libxc through a wrapper of our own for LAK and HLE17, and makes some of its PAW files afresh."}, "values": {"band_gap_in_mTASK_in_eV": 2.83, "excess_of_the_least_direct_gap_over_the_band_gap_in_mTASK_in_eV": 0}, "structure": {"cell": {"a": 10.424, "b": 5.847, "c": 14.478, "beta": 110.06}, "sites": [["Ba", "4e", 0.0799, 0.2438, 0.4384], ["Ba", "4e", 0.2461, 0.7436, 0.3092], ["In", "4e", 0.0821, 0.2433, 0.1864], ["In", "4e", 0.2729, 0.7496, 0.5701], ["In", "4e", 0.3784, 0.2457, 0.6929], ["In", "4e", 0.4445, 0.2462, 0.4462], ["O", "4e", 0.0089, 0.0175, 0.2677], ["O", "4e", 0.0914, 0.6948, 0.4463], ["O", "4e", 0.1881, 0.0419, 0.6149], ["O", "4e", 0.2155, 0.5069, 0.6543], ["O", "4e", 0.2833, 0.2025, 0.8168], ["O", "4e", 0.367, 0.5755, 0.9803], ["O", "4e", 0.419, 0.0523, 0.065], ["O", "4e", 0.4614, 0.5958, 0.1917]], "relaxed_in": "r²SCAN", "starting_structure": "a calculated one from the Materials Project"}, "notes_on_the_results": {"notes": ["Band gap in mTASK, by VASP, on the structure that r²SCAN gave: 2.83 eV, direct, at Γ.", "Band gap in r²SCAN itself, by our DFT code in the ground state: 1.86 eV, direct, at Γ."]}, "run_times": {"this_calculation": ["VASP, mTASK ground state and band-edge search (56 atoms, 12 k-points): 4.1 h on 16 vCPUs (AMD EPYC)."]}}